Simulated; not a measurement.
{"series": "on θ-TaN(0001), with a full layer of NH in the places of the next N: Ta(NtBu)L₃ binds at N–H and loses L as HL", "what_changes": "the ligand L", "about": "These values are gathered from the members' own records, and the series may have further members that aren't given here. A pair of members is compared in the methods that have both. The methods disagree on it if two put it in opposite orders, each by more than any stated margin, and it's otherwise too close to tell if one is within that margin. Signs are counted likewise. A percentage is null where the mean size is within the margin. Agreement between methods doesn't show that they're right.", "quantities": [{"quantity": "the barrier from the lowest earlier minimum on the surface to the saddle, in eV", "methods_and_checks": ["Plane-wave PAW DFT on slabs in the DFT code, with no zero-point terms. A learned potential proposed the structures, r²SCAN+rVV10 converged them, and any other method is a single point on those. This sort of step missed our check against measurements. Against 4 measured apparent activation energies, of silanes with silica's OH and of water with Al–CH₃, with zero-point terms added, r²SCAN+rVV10 was off by 0.27 eV on average (31% of their mean size), and too low in 2. On the same structures the error was 0.26 eV (30%) in HSE06-D3(BJ), 0.28 eV (33%) in rev-vdW-DF2, 0.48 eV (56%) in RPBE. Of 5 differences over 0.3 eV between those cases, r²SCAN+rVV10 had the right sign in 3, and was off by 0.45 eV (55%) on average. One reference was measured in supercritical CO₂, and one is our slope through two measured rates. No barrier of a metal precursor, or on a nitride, was checked. As a rough test of energies, one molecule's ligand exchanges in r²SCAN+rVV10 released this share of a whole cycle's measured heat, which includes the film's condensation: 72% for Al₂O₃. RPBE has no dispersion term, so can put a state that dispersion binds, as it does a large adsorbed molecule, far too high. The methods' agreement is therefore also counted without it."], "members": [{"member": "NEtMe", "note": "Its own record lists a doubt.", "r²SCAN+rVV10": 1.19, "rev-vdW-DF2": 1.31, "RPBE": 2.74}, {"member": "NEt₂", "note": "No path was found."}, {"member": "NMe₂", "note": "Its own record lists a doubt.", "r²SCAN+rVV10": 1.13, "rev-vdW-DF2": 1.18, "RPBE": 2.41}], "agreement": {"margin": 0.03, "all methods but RPBE": {"on_each_member's_sign": {"agree": 2, "disagree": 0}, "on_each_pair's_order": {"agree": 1, "disagree": 0}}, "all methods": {"on_each_member's_sign": {"agree": 2, "disagree": 0}, "on_each_pair's_order": {"agree": 1, "disagree": 0}}, "rev-vdW-DF2 against r²SCAN+rVV10": {"on_each_member's_sign": {"agree": 2, "disagree": 0}, "on_each_pair's_order": {"agree": 1, "disagree": 0}, "mean_difference": 0.085, "mean_absolute_difference_as_percent_of_the_mean_size": 7.3, "mean_absolute_difference_in_changes_between_members_as_percent_of_their_mean_size": 116.7}, "RPBE against r²SCAN+rVV10": {"on_each_member's_sign": {"agree": 2, "disagree": 0}, "on_each_pair's_order": {"agree": 1, "disagree": 0}, "mean_difference": 1.42, "mean_absolute_difference_as_percent_of_the_mean_size": 122.0, "mean_absolute_difference_in_changes_between_members_as_percent_of_their_mean_size": 450.0}}}, {"quantity": "the largest rise on the whole way from the reactants to the products, any desorption included, in eV", "methods_and_checks": ["Plane-wave PAW DFT on slabs in the DFT code, with no zero-point terms. A learned potential proposed the structures, r²SCAN+rVV10 converged them, and any other method is a single point on those. This sort of step missed our check against measurements. Against 4 measured apparent activation energies, of silanes with silica's OH and of water with Al–CH₃, with zero-point terms added, r²SCAN+rVV10 was off by 0.27 eV on average (31% of their mean size), and too low in 2. On the same structures the error was 0.26 eV (30%) in HSE06-D3(BJ), 0.28 eV (33%) in rev-vdW-DF2, 0.48 eV (56%) in RPBE. Of 5 differences over 0.3 eV between those cases, r²SCAN+rVV10 had the right sign in 3, and was off by 0.45 eV (55%) on average. One reference was measured in supercritical CO₂, and one is our slope through two measured rates. No barrier of a metal precursor, or on a nitride, was checked. As a rough test of energies, one molecule's ligand exchanges in r²SCAN+rVV10 released this share of a whole cycle's measured heat, which includes the film's condensation: 72% for Al₂O₃. RPBE has no dispersion term, so can put a state that dispersion binds, as it does a large adsorbed molecule, far too high. The methods' agreement is therefore also counted without it."], "members": [{"member": "NEtMe", "note": "Its own record lists a doubt.", "r²SCAN+rVV10": 1.19, "rev-vdW-DF2": 1.31, "RPBE": 3.6}, {"member": "NEt₂", "note": "No path was found."}, {"member": "NMe₂", "note": "Its own record lists a doubt.", "r²SCAN+rVV10": 1.13, "rev-vdW-DF2": 1.18, "RPBE": 3.22}], "agreement": {"margin": 0.03, "all methods but RPBE": {"on_each_member's_sign": {"agree": 2, "disagree": 0}, "on_each_pair's_order": {"agree": 1, "disagree": 0}}, "all methods": {"on_each_member's_sign": {"agree": 2, "disagree": 0}, "on_each_pair's_order": {"agree": 1, "disagree": 0}}, "rev-vdW-DF2 against r²SCAN+rVV10": {"on_each_member's_sign": {"agree": 2, "disagree": 0}, "on_each_pair's_order": {"agree": 1, "disagree": 0}, "mean_difference": 0.085, "mean_absolute_difference_as_percent_of_the_mean_size": 7.3, "mean_absolute_difference_in_changes_between_members_as_percent_of_their_mean_size": 116.7}, "RPBE against r²SCAN+rVV10": {"on_each_member's_sign": {"agree": 2, "disagree": 0}, "on_each_pair's_order": {"agree": 1, "disagree": 0}, "mean_difference": 2.25, "mean_absolute_difference_as_percent_of_the_mean_size": 194.0, "mean_absolute_difference_in_changes_between_members_as_percent_of_their_mean_size": 533.3}}}, {"quantity": "the saddle's energy from the gas, in eV"}, {"quantity": "the adsorption energy, in eV", "methods_and_checks": ["Plane-wave PAW DFT on slabs in the DFT code, with no zero-point terms. A learned potential proposed the structures, r²SCAN+rVV10 converged them, and any other method is a single point on those. This sort of step missed our check against measurements. Against 4 measured apparent activation energies, of silanes with silica's OH and of water with Al–CH₃, with zero-point terms added, r²SCAN+rVV10 was off by 0.27 eV on average (31% of their mean size), and too low in 2. On the same structures the error was 0.26 eV (30%) in HSE06-D3(BJ), 0.28 eV (33%) in rev-vdW-DF2, 0.48 eV (56%) in RPBE. Of 5 differences over 0.3 eV between those cases, r²SCAN+rVV10 had the right sign in 3, and was off by 0.45 eV (55%) on average. One reference was measured in supercritical CO₂, and one is our slope through two measured rates. No barrier of a metal precursor, or on a nitride, was checked. As a rough test of energies, one molecule's ligand exchanges in r²SCAN+rVV10 released this share of a whole cycle's measured heat, which includes the film's condensation: 72% for Al₂O₃. RPBE has no dispersion term, so can put a state that dispersion binds, as it does a large adsorbed molecule, far too high. The methods' agreement is therefore also counted without it."], "members": [{"member": "NEtMe", "note": "Its own record lists a doubt.", "r²SCAN+rVV10": -1.42, "rev-vdW-DF2": -1.11, "RPBE": 0.87}, {"member": "NEt₂", "note": "Its own record lists a doubt.", "r²SCAN+rVV10": -1.48, "rev-vdW-DF2": -1.13, "RPBE": 1.25}, {"member": "NMe₂", "note": "Its own record lists a doubt.", "r²SCAN+rVV10": -1.22, "rev-vdW-DF2": -0.91, "RPBE": 0.8}], "agreement": {"margin": 0.03, "all methods but RPBE": {"on_each_member's_sign": {"agree": 3, "disagree": 0}, "on_each_pair's_order": {"agree": 2, "disagree": 0, "too_close_to_tell": 1}}, "all methods": {"on_each_member's_sign": {"agree": 0, "disagree": 3}, "on_each_pair's_order": {"agree": 0, "disagree": 3}}, "rev-vdW-DF2 against r²SCAN+rVV10": {"on_each_member's_sign": {"agree": 3, "disagree": 0}, "on_each_pair's_order": {"agree": 2, "disagree": 0, "too_close_to_tell": 1}, "mean_difference": 0.323, "mean_absolute_difference_as_percent_of_the_mean_size": 23.5, "mean_absolute_difference_in_changes_between_members_as_percent_of_their_mean_size": 15.4}, "RPBE against r²SCAN+rVV10": {"on_each_member's_sign": {"agree": 0, "disagree": 3}, "on_each_pair's_order": {"agree": 0, "disagree": 3}, "mean_difference": 2.35, "mean_absolute_difference_as_percent_of_the_mean_size": 170.9, "mean_absolute_difference_in_changes_between_members_as_percent_of_their_mean_size": 273.1}}}, {"quantity": "the reaction energy, in eV", "methods_and_checks": ["Plane-wave PAW DFT on slabs in the DFT code, with no zero-point terms. A learned potential proposed the structures, r²SCAN+rVV10 converged them, and any other method is a single point on those. This sort of step missed our check against measurements. Against 4 measured apparent activation energies, of silanes with silica's OH and of water with Al–CH₃, with zero-point terms added, r²SCAN+rVV10 was off by 0.27 eV on average (31% of their mean size), and too low in 2. On the same structures the error was 0.26 eV (30%) in HSE06-D3(BJ), 0.28 eV (33%) in rev-vdW-DF2, 0.48 eV (56%) in RPBE. Of 5 differences over 0.3 eV between those cases, r²SCAN+rVV10 had the right sign in 3, and was off by 0.45 eV (55%) on average. One reference was measured in supercritical CO₂, and one is our slope through two measured rates. No barrier of a metal precursor, or on a nitride, was checked. As a rough test of energies, one molecule's ligand exchanges in r²SCAN+rVV10 released this share of a whole cycle's measured heat, which includes the film's condensation: 72% for Al₂O₃. RPBE has no dispersion term, so can put a state that dispersion binds, as it does a large adsorbed molecule, far too high. The methods' agreement is therefore also counted without it."], "members": [{"member": "NEtMe", "note": "Its own record lists a doubt.", "r²SCAN+rVV10": -1.46, "rev-vdW-DF2": -1.04, "RPBE": 0.91}, {"member": "NEt₂", "note": "Its own record lists a doubt.", "r²SCAN+rVV10": -1.42, "rev-vdW-DF2": -1.06, "RPBE": 1.18}, {"member": "NMe₂", "note": "Its own record lists a doubt.", "r²SCAN+rVV10": -1.3, "rev-vdW-DF2": -0.94, "RPBE": 0.89}], "agreement": {"margin": 0.03, "all methods but RPBE": {"on_each_member's_sign": {"agree": 3, "disagree": 0}, "on_each_pair's_order": {"agree": 2, "disagree": 0, "too_close_to_tell": 1}}, "all methods": {"on_each_member's_sign": {"agree": 0, "disagree": 3}, "on_each_pair's_order": {"agree": 0, "disagree": 1, "too_close_to_tell": 2}}, "rev-vdW-DF2 against r²SCAN+rVV10": {"on_each_member's_sign": {"agree": 3, "disagree": 0}, "on_each_pair's_order": {"agree": 2, "disagree": 0, "too_close_to_tell": 1}, "mean_difference": 0.38, "mean_absolute_difference_as_percent_of_the_mean_size": 27.3, "mean_absolute_difference_in_changes_between_members_as_percent_of_their_mean_size": 37.5}, "RPBE against r²SCAN+rVV10": {"on_each_member's_sign": {"agree": 0, "disagree": 3}, "on_each_pair's_order": {"agree": 1, "disagree": 1, "too_close_to_tell": 1}, "mean_difference": 2.39, "mean_absolute_difference_as_percent_of_the_mean_size": 171.3, "mean_absolute_difference_in_changes_between_members_as_percent_of_their_mean_size": 256.2}}}]}